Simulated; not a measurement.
{"formula": "Ag3NbSe2S2", "space_group": "Cmm2", "property": "spin–orbit splittings at the band edges", "method": {"name": "r²SCAN with spin–orbit coupling", "program": "dft", "known_error": "In our tests on 11 semiconductors with no atom heavier than tellurium, r²SCAN's split-off energies were typically 5% under the measured ones (in Carrier and Wei, arXiv:cond-mat/0403409), while its gaps are usually too narrow, and its spin splittings have had only one test against measurement (Sakano et al., arXiv:1205.3005)."}, "notes": ["The bands, and so the gap, were made self-consistent with spin–orbit coupling, with no atom moved.", "Coordinates of k are in the reciprocal axes of the conventional cell.", "The remaining notes are on the crystal's structure and ground state.", "r²SCAN+rVV10 puts Cu's and Ag's filled d levels too high, so such a compound's gap is typically 0.6 to 1.1 eV too narrow, and can close."], "values": {"r²SCAN_gap_without_the_coupling_eV": 1.66, "r²SCAN_gap_with_the_coupling_eV": 1.65, "valence_top_at": "near k = (0, 0.96, 0.5)", "conduction_bottom_at": "zone-boundary point k = (0, 0, 0.5)", "valence_spin_splitting_meV": 9, "valence_spin_splitting_coefficient_α_eV_Å": 0.17, "conduction_spin_splitting_meV": 0, "conduction_spin_splitting_coefficient_α_eV_Å": 0.05}, "structure": {"cell": {"a": 8.347, "b": 8.773, "c": 6.051}, "sites": [["Ag", "2a", 0, 0, 0], ["Ag", "4c", 0.25, 0.25, 0.4981], ["Nb", "2a", 0, 0, 0.4995], ["Se", "4d", 0.2452, 0, 0.7348], ["S", "4e", 0, 0.2163, 0.2748]], "relaxed_in": "r²SCAN+rVV10", "starting_structure": "a calculated one from the Open Quantum Materials Database"}, "ground_state": {"method": "r²SCAN+rVV10", "program": "dft", "energy_above_hull_meV_per_atom": 60, "magnetic_order": "none"}, "notes_on_the_results": {"notes": ["Without the coupling, the valence edge at the zone-boundary point k = (0, 1, 0.5) has three levels within 83 meV. With it, the second pair of levels there lies 47 meV lower than the first, and the third 102 meV lower. The closest fit to one threefold level has a split-off energy of 48 meV. That doesn't count as a value, since unrelated levels can fit so small an energy by chance.", "Without the coupling, the conduction edge isn't a threefold level that lies clear of the other bands, so it gets no split-off energy.", "Spins at the valence edge: the band's two branches lie 9.3 meV apart. The edge lies 0.030 Å⁻¹ from the zone-boundary point k = (0, 1, 0.5), where time reversal makes them meet, and under 1 meV higher than the band there. Near that point they part by 2αk, with a linear coefficient α of 0.17 eV Å along [0 1 0], 0.05 along [1 0 0], and next to nothing at right angles to both. The spins keep mostly to one axis, along [1 0 0]. Their component along it makes up 97% of their squared length, with each direction of k weighted by its splitting squared. But the spin–orbit field that splits the branches keeps less to one axis than the spins do, since they follow it more fully along some axes than along others. The field's share, which is the largest α² over the sum of α² along α's three principal axes, is 90%, and counts as the overall share. Rashba's pattern makes up 67% of the spins' squared length, with the same weights.", "Spins at the conduction edge: the band's two branches lie within 1 meV of each other. Near the zone-boundary point k = (0, 0, 0.5) they part by 2αk, with a linear coefficient α of 0.05 eV Å along [1 0 0] and next to nothing across it. The spins keep mostly to one axis, along [0 1 0]. Their component along it makes up 92% of their squared length, with each direction of k weighted by its splitting squared. Rashba's pattern makes up 23% of the spins' squared length, with the same weights."]}, "run_times": {"this_property": ["r²SCAN single point, 2 runs (8 atoms): 8 s (48 k-points) and 15 s (180 k-points) on 4 vCPUs (AMD EPYC).", "r²SCAN single point with band energies, 3 runs (8 atoms, 48 k-points): from 15 s (bands at 7 k-points) to 20 s (bands at 70 k-points) on 4 vCPUs (AMD EPYC), summing to 52 s.", "r²SCAN+SOC single point with band energies (8 atoms, 48 k-points, with a search for the band edges over many further k-points): 31 s on 16 vCPUs (AMD EPYC).", "Together these used 13 vCPU-minutes."]}}